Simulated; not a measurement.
{"formula": "Tl2Cd3F8", "space_group": "C2/m", "property": "band gap", "method": {"name": "HSE06, without phonons or spin–orbit coupling, but for the values that name the coupling", "program": "dft"}, "notes": ["HSE06's band edges were sought on its k-mesh, at points where the ground state's bands lie at or near their edges, and where its own levels pointed to a narrower gap. So a place that symmetry doesn't fix is usually taken from those bands, and is only rough.", "The change that spin–orbit coupling makes to the gap is from HSE06 made self-consistent with it.", "In our tests on five halides of Tl or Pb, HSE06's gap with the coupling was 0.4 to 1.0 eV narrower than the measured one.", "Coordinates of k are in the reciprocal axes of the conventional cell."], "values": {"band_gap_eV": 4.31, "gap_type": "indirect", "valence_top_at": "near k = (0.43, 0, 0.27)", "conduction_bottom_at": "zone-boundary point k = (1, 0, 0)", "least_direct_gap_eV": 4.4, "least_direct_gap_at": "zone-boundary point k = (1, 0, 0)", "band_gap_with_spin_orbit_eV": 4.25, "least_direct_gap_with_spin_orbit_eV": 4.34}, "structure": {"cell": {"a": 12.924, "b": 6.943, "c": 5.921, "beta": 110.24}, "sites": [["Tl", "4i", 0.2849, 0, 0.8376], ["Cd", "2a", 0, 0, 0], ["Cd", "4h", 0, 0.257, 0.5], ["F", "4i", 0.0898, 0, 0.4055], ["F", "4i", 0.3975, 0, 0.5438], ["F", "8j", 0.097, 0.2209, 0.8888]], "relaxed_in": "r²SCAN", "starting_structure": "a calculated one from the Alexandria database"}, "ground_state": {"method": "r²SCAN", "program": "dft", "energy_above_hull_meV_per_atom": 51, "band_gap_eV": 3.52, "band_gap_with_spin_orbit_eV": 3.46, "magnetic_order": "none"}, "notes_on_the_results": {"on_the_method": {"known_error": "In our tests on ten ionic halides to which it gave 4 to 6 eV, HSE06 was 1.1 to 2.6 eV narrower than the measured band gap."}}, "run_times": {"this_property": ["HSE06 single point with band energies, 2 runs (13 atoms): 8 s (24 k-points, bands at 1 k-point) and 18 s (30 k-points, bands at 5 k-points) on 16 vCPUs.", "HSE06+SOC single point with band energies (13 atoms, 24 k-points, bands at 1 k-point): 39 s on 16 vCPUs (AMD EPYC).", "Together these used 17 vCPU-minutes."]}}